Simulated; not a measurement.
{"formula": "Cs2RbMg2Br7", "space_group": "I4/mmm", "property": "effective masses", "method": {"name": "r²SCAN+rVV10 without spin–orbit coupling or phonons, as the bare bands' conductivity masses, averaged over each edge's carriers at 300 K", "program": "The DFT code and BoltzTraP2 26.3.1", "known_error": "We have no test on bands as narrow as its holes', whose masses depend strongly on the functional, and whose real carriers often hop as small polarons, while in our tests the electrons' masses of 12 semiconductors were 8% off HSE06's."}, "notes": ["A carrier's mass is the harmonic mean over directions.", "The distance to the next band is the least at one k-point, among the states within 0.1 eV of the edge.", "Coordinates of k are in the reciprocal axes of the conventional cell.", "The remaining notes are on the crystal's structure and ground state.", "The gap of a halide in r²SCAN+rVV10 is typically 25 to 35% too narrow, by our tests."], "structure": {"cell": {"a": 5.327, "c": 28.028}, "sites": [["Cs", "4e", 0, 0, 0.1816], ["Rb", "2a", 0, 0, 0], ["Mg", "4e", 0, 0, 0.404], ["Br", "2b", 0, 0, 0.5], ["Br", "4e", 0, 0, 0.31], ["Br", "8g", 0, 0.5, 0.0916]], "relaxed_in": "r²SCAN+rVV10", "starting_structure": "a calculated one from the Alexandria database"}, "values": {"electron_mass_mₑ": 0.44, "electron_masses_by_direction_mₑ": {"in the ab plane": 0.34, "along c": 0.99}, "electron_density_of_states_mass_mₑ": 0.45, "effective_density_of_conduction_states_at_300_K_per_cm3": 7.7e+18, "conduction_bottom_at": "Γ", "distance_to_the_next_conduction_band_eV": 0.85, "hole_mass_mₑ": 4.8, "hole_masses_by_direction_mₑ": {"in the ab plane": 3.4, "along c": 42}, "hole_density_of_states_mass_mₑ": 14, "effective_density_of_valence_states_at_300_K_per_cm3": 1.3e+21, "valence_top_at": "zone-boundary point k = (0.5, 0, 0.5)", "distance_to_the_next_valence_band_eV": 0.0}, "ground_state": {"method": "r²SCAN+rVV10", "program": "dft", "energy_above_hull_meV_per_atom": 27, "magnetic_order": "none"}, "run_times": {"this_property": ["r²SCAN+rVV10 single point with band energies, 2 runs (12 atoms, 25 k-points): 10 s (bands at 1 k-point) and 18 s (bands at 21 k-points) on 4 vCPUs (Intel Xeon).", "r²SCAN+rVV10 single point with band energies, 5 runs (12 atoms, 25 k-points): from 9 s (bands at 55 k-points) to 20 s (bands at 320 k-points) on 16 vCPUs (Intel Xeon), summing to 69 s.", "BoltzTraP2, band interpolation and Boltzmann transport (12 atoms, 6 bands, 331 irreducible k-points): 6 s on 4 vCPUs (AMD EPYC).", "Together these used 21 vCPU-minutes."]}}